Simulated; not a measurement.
{"formula": "Mg3PtIn", "space_group": "Pmmn", "property": "relaxed structure and formation energy", "method": {"name": "r²SCAN", "program": "our DFT code", "known_error": "On alloys and other crystals with few anions or none in our tests, it missed measured formation enthalpies by 0.05 eV per atom and volumes by 1.5% on average. Its competing phases and elements may have used any of our builds. Put on one zero, their energies agreed within 0.13 meV per atom in nine of ten, but about one magnetic run in fifty ended in another state."}, "notes": ["A learned potential took the relaxation's first steps, and DFT finished it. No distortion of lower symmetry was looked for, except any that an order of spins or orbitals brings, so the crystal may be unstable against one.", "The values with spin–orbit coupling rest on a further run, with no atom moved. All the others leave it out. In our tests on six compounds, our DFT code and VASP differed by 0.01 eV per atom on average in the coupling's effect on the formation energy.", "The hull is built from a list of measured and predicted phases of these elements, in the same method. Most of those were relaxed by a learned potential and then loosely by DFT, which in a few left the potential's cell as it was.", "In our tests the cohesive energies of 22 transition metals missed by 0.4 eV per atom on average, and a compound carries its elements' errors in proportion.", "The states at the Fermi level are averaged over about 0.1 eV.", "A label such as Mg1 counts that element's sites, in the structure's order.", "The formation energy is relative to hcp Mg, fcc Pt and tetragonal In.", "Our list of phases has no other structure of this formula, so none was compared."], "values": {"formation_energy_eV_per_atom": -0.48, "energy_above_hull_meV_per_atom": 50, "cohesive_energy_eV_per_atom": 3.12, "band_gap_eV": 0.0, "states_at_fermi_level_per_eV_per_atom": 0.33, "unenhanced_sommerfeld_coefficient_mJ_per_K2_per_mol_of_atoms": 0.78, "density_g_per_cm3": 6.23, "volume_Å3_per_atom": 20.41, "magnetic_order": "none", "formation_energy_with_spin_orbit_eV_per_atom": -0.468, "band_gap_with_spin_orbit_eV": 0.0, "states_at_fermi_level_with_spin_orbit_per_eV_per_atom": 0.33, "dimensions_of_bonding": 3, "is_polar": false, "nearest_neighbours_Å": {"Mg–Pt": 2.65, "Pt–In": 2.68}, "neighbours": {"Mg1": "2 Pt at 2.66 Å, 2 In at 2.80 Å and 6 Mg (2 at 2.97 and 4 at 3.35 Å)", "Mg2": "3 Pt (1 at 2.65 and 2 at 2.97 Å), 6 Mg at 2.97 to 3.35 Å and 3 In (2 at 3.10 and 1 at 3.14 Å)", "Pt": "8 Mg (2 at 2.65, 2 at 2.66 and 4 at 2.97 Å) and 2 In at 2.68 and 3.01 Å", "In": "2 Pt at 2.68 and 3.01 Å and 8 Mg (2 at 2.80, 4 at 3.10 and 2 at 3.14 Å)"}, "lowest_mixture_of_other_formulas": [{"formula": "Mg2PtIn", "space_group": "P3m1", "share_of_atoms": 0.48, "formation_energy_eV_per_atom": -0.631, "structure_is_from": "our own calculations"}, {"formula": "Mg6PtIn2", "space_group": "P-62m", "share_of_atoms": 0.36, "formation_energy_eV_per_atom": -0.354, "structure_is_from": "Alexandria"}, {"formula": "Mg3Pt", "space_group": "P6_3cm", "share_of_atoms": 0.16, "formation_energy_eV_per_atom": -0.62, "structure_is_from": "the Materials Project"}], "energy_above_that_mixture_meV_per_atom": 50}, "structure": {"origin_choice": 2, "cell": {"a": 4.546, "b": 7.884, "c": 5.694}, "sites": [["Mg", "2a", 0.25, 0.25, 0.2545], ["Mg", "4e", 0.25, 0.0596, 0.8038], ["Pt", "2b", 0.25, 0.75, -0.0132], ["In", "2b", 0.25, 0.75, 0.4577]], "relaxed_in": "r²SCAN", "before_relaxation": {"source": "a calculated one from the Alexandria database", "space_group": "Pmmn", "origin_choice": 2, "cell": {"a": 4.48, "b": 7.737, "c": 6.049}, "sites": [["Mg", "2a", 0.25, 0.25, 0.2453], ["Mg", "4e", 0.25, 0.0573, 0.8091], ["Pt", "2b", 0.25, 0.75, 0.0073], ["In", "2b", 0.25, 0.75, 0.4555]]}}, "notes_on_the_results": {"notes": ["No lower state came from starting with parallel or opposed spins."]}, "run_times": {"relaxation_and_ground_state": ["The learned potential PET-MAD, first guess at the structure, which DFT may not use (10 atoms): 14 s on 4 vCPUs (AMD EPYC).", "Our DFT code, r²SCAN single point, 8 runs (10 atoms): from 8 s (144 k-points, light settings) to 25 s (144 k-points, spin-polarised, light settings) on 4 vCPUs (AMD EPYC), summing to 2.0 min.", "Our DFT code, r²SCAN single point, 4 runs (20 atoms, spin-polarised, light settings): from 12 s (96 k-points) to 15 s (72 k-points) on 16 vCPUs (AMD EPYC), summing to 53 s.", "Our DFT code, r²SCAN relaxation, 2 runs (10 atoms): 11 s (200 k-points, 5 steps) and 13 s (420 k-points, 4 steps) on 16 vCPUs (AMD EPYC).", "Our DFT code, r²SCAN single point with band energies (10 atoms, 224 k-points, bands at 180 k-points): 11 s on 16 vCPUs (AMD EPYC).", "Our DFT code, r²SCAN single point with density of states (10 atoms, 108 k-points, 864-point k-mesh for the density of states): 9 s on 16 vCPUs (AMD EPYC).", "Our DFT code, r²SCAN+SOC single point with density of states (10 atoms, 108 k-points, 864-point k-mesh for the density of states): 26 s on 16 vCPUs (AMD EPYC).", "Together these used 42 vCPU-minutes."]}}